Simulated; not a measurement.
{"material": "amorphous In₂Si₂O₇ on GaN", "family": "amorphous insulators on GaN and silicon carbide", "design": {"channel": "GaN", "host": "In", "guest": "Si", "share": 0.5, "nitrogen": 0}, "what": "one periodic stack of amorphous In₂Si₂O₇ and GaN(0001), with two interfaces", "formula": "Ga120In22H18N120O86Si22", "method": "Quenched from the melt with the learned potential PET-MAD, and partly relaxed in r²SCAN with the channel's inner planes held. The barriers use this stack's line-up, HSE06 edges for the channel, and dielectric-dependent PBE0 edges for the vibrating glass. The channel is two mirrored halves, whose backs are capped with hydrogen and face each other across a gap.", "check_against_measurements": {"summary": "Barriers for holes were compared with 18 photoemission values from three groups, mostly of simple oxides on GaN. A change of insulator within one group's values was 0.63 eV off, against 1.03 eV for predicting no change, but among the metal oxides alone it was hardly better than predicting no change. Barriers for electrons failed the same check (1.6 eV off, no better than no change), and oxynitrides, the interface's own dipole and the other properties are unchecked.", "properties": {"barrier for holes": {"bar": "missed, with an error in a change of 0.63 eV, where 0.5 was allowed and predicting no change gives 1.03", "least_change_taken_as_resolved": "0.65 eV"}}, "failed": {"barrier for electrons": "an error in a change of 1.63 eV, against a bar of 0.50 and 1.60 for predicting no change"}}, "known_limit": "Against 12 measured cases on GaN and SiC, ten of this method's conduction edges were within about 0.8 eV, as often high as low. MgO's was about 3 eV too low, and that of an oxide of Al and Ti 1.5 eV too high. So a change in the barrier for electrons between insulators was no better than predicting none.", "caveats": ["By our own rule, a cell is partly crystallised if its cations' strongest Bragg peak is over half a perfect crystal's. Glassy ones have 0.15 to 0.4 of it, and some lie between.", "The hybrid's gaps of these glasses can miss those of real films by about 2 eV either way. Silica's is 9.9 eV against a measured 8.9 (Afanas'ev and Stesmans, 2000), and MgO's barriers on GaN are 2.3 eV for holes and 0.1 for electrons, against a measured 1.2 and 2.8 (Supardan and colleagues, 2019)."], "against_photoemission": "This very pair wasn't compared. In the check's SiO₂ on GaN, the barrier for holes is within 0.1 eV of the median of 2 series of measurements (whose values span 1.2 eV). This design may miss by another amount.", "quench_ps": 13.8, "partly_crystallised": false, "strongest_bragg_peak_of_the_cations": 0.228, "barriers_ev": {"electrons": 0.101, "holes": 1.936}, "r2scan_gap_at_one_k_point_ev": 1.854, "largest_force_left_ev_angstrom": 0.034, "structure_from_learned_potential": {"lattice_angstrom": [[9.567, 5.524, 0.0], [-9.567, 5.524, 0.0], [0.0, 0.0, 47.691]], "sites_fractional": [["Ga", 0.0049, 0.4972, 0.5914], ["Ga", 0.1645, 0.8318, 0.5883], ["Ga", 0.0013, 0.9952, 0.5872], ["Ga", 0.1683, 0.3309, 0.5875], ["Ga", 0.3346, 0.6711, 0.5882], ["Ga", 0.3337, 0.1591, 0.5888], ["Ga", 0.5039, 0.4987, 0.5875], ["Ga", 0.6676, 0.8258, 0.5884], ["Ga", 0.5082, 0.9969, 0.587], ["Ga", 0.6705, 0.3297, 0.5908], ["Ga", 0.8346, 0.6633, 0.5878], ["Ga", 0.8393, 0.1642, 0.5861], ["N", 0.1662, 0.6661, 0.5752], ["N", 0.3393, 0.9965, 0.5752], ["N", 0.1721, 0.1652, 0.5745], ["N", 0.3354, 0.5011, 0.5765], ["N", 0.5031, 0.8292, 0.574], ["N", 0.5018, 0.3284, 0.5764], ["N", 0.6671, 0.6611, 0.5732], ["N", 0.8317, 0.994, 0.5743], ["N", 0.6718, 0.1665, 0.5753], ["N", 0.8359, 0.4942, 0.5764], ["N", 0.9983, 0.8296, 0.5738], ["N", 0.0036, 0.3324, 0.5741], ["Ga", 0.1658, 0.6663, 0.5344], ["Ga", 0.3338, 0.9993, 0.5341], ["Ga", 0.1676, 0.1665, 0.5338], ["Ga", 0.3338, 0.5005, 0.5343], ["Ga", 0.5006, 0.8324, 0.5336], ["Ga", 0.5005, 0.3324, 0.5346], ["Ga", 0.6671, 0.6664, 0.5334], ["Ga", 0.8326, 0.9985, 0.5337], ["Ga", 0.6674, 0.1673, 0.534], ["Ga", 0.834, 0.4989, 0.535], ["Ga", 0.9994, 0.8326, 0.5335], ["Ga", 0.0006, 0.3343, 0.5337], ["N", 0.0, 0.5, 0.5204], ["N", 0.1667, 0.8333, 0.5204], ["N", 0.0, 0.0, 0.5204], ["N", 0.1667, 0.3333, 0.5204], ["N", 0.3333, 0.6667, 0.5204], ["N", 0.3333, 0.1667, 0.5204], ["N", 0.5, 0.5, 0.5204], ["N", 0.6667, 0.8333, 0.5204], ["N", 0.5, 0.0, 0.5204], ["N", 0.6667, 0.3333, 0.5204], ["N", 0.8333, 0.6667, 0.5204], ["N", 0.8333, 0.1667, 0.5204], ["Ga", 0.0, 0.5, 0.4794], ["Ga", 0.1667, 0.8333, 0.4794], ["Ga", 0.0, 0.0, 0.4794], ["Ga", 0.1667, 0.3333, 0.4794], ["Ga", 0.3333, 0.6667, 0.4794], ["Ga", 0.3333, 0.1667, 0.4794], ["Ga", 0.5, 0.5, 0.4794], ["Ga", 0.6667, 0.8333, 0.4794], ["Ga", 0.5, 0.0, 0.4794], ["Ga", 0.6667, 0.3333, 0.4794], ["Ga", 0.8333, 0.6667, 0.4794], ["Ga", 0.8333, 0.1667, 0.4794], ["N", 0.1667, 0.6667, 0.466], ["N", 0.3333, 1.0, 0.466], ["N", 0.1667, 0.1667, 0.466], ["N", 0.3333, 0.5, 0.466], ["N", 0.5, 0.8333, 0.466], ["N", 0.5, 0.3333, 0.466], ["N", 0.6667, 0.6667, 0.466], ["N", 0.8333, 1.0, 0.466], ["N", 0.6667, 0.1667, 0.466], ["N", 0.8333, 0.5, 0.466], ["N", 0.0, 0.8333, 0.466], ["N", 1.0, 0.3333, 0.466], ["Ga", 0.1667, 0.6667, 0.4249], ["Ga", 0.3333, 1.0, 0.4249], ["Ga", 0.1667, 0.1667, 0.4249], ["Ga", 0.3333, 0.5, 0.4249], ["Ga", 0.5, 0.8333, 0.4249], ["Ga", 0.5, 0.3333, 0.4249], ["Ga", 0.6667, 0.6667, 0.4249], ["Ga", 0.8333, 1.0, 0.4249], ["Ga", 0.6667, 0.1667, 0.4249], ["Ga", 0.8333, 0.5, 0.4249], ["Ga", 0.0, 0.8333, 0.4249], ["Ga", 1.0, 0.3333, 0.4249], ["N", 0.0, 0.5, 0.4115], ["N", 0.1667, 0.8333, 0.4115], ["N", 0.0, 0.0, 0.4115], ["N", 0.1667, 0.3333, 0.4115], ["N", 0.3333, 0.6667, 0.4115], ["N", 0.3333, 0.1667, 0.4115], ["N", 0.5, 0.5, 0.4115], ["N", 0.6667, 0.8333, 0.4115], ["N", 0.5, 0.0, 0.4115], ["N", 0.6667, 0.3333, 0.4115], ["N", 0.8333, 0.6667, 0.4115], ["N", 0.8333, 0.1667, 0.4115], ["Ga", 0.0, 0.5, 0.3705], ["Ga", 0.1667, 0.8333, 0.3705], ["Ga", 0.0, 0.0, 0.3705], ["Ga", 0.1667, 0.3333, 0.3705], ["Ga", 0.3333, 0.6667, 0.3705], ["Ga", 0.3333, 0.1667, 0.3705], ["Ga", 0.5, 0.5, 0.3705], ["Ga", 0.6667, 0.8333, 0.3705], ["Ga", 0.5, 0.0, 0.3705], ["Ga", 0.6667, 0.3333, 0.3705], ["Ga", 0.8333, 0.6667, 0.3705], ["Ga", 0.8333, 0.1667, 0.3705], ["N", 0.1667, 0.6667, 0.3571], ["N", 0.3333, 1.0, 0.3571], ["N", 0.1667, 0.1667, 0.3571], ["N", 0.3333, 0.5, 0.3571], ["N", 0.5, 0.8333, 0.3571], ["N", 0.5, 0.3333, 0.3571], ["N", 0.6667, 0.6667, 0.3571], ["N", 0.8333, 1.0, 0.3571], ["N", 0.6667, 0.1667, 0.3571], ["N", 0.8333, 0.5, 0.3571], ["N", 0.0, 0.8333, 0.3571], ["N", 1.0, 0.3333, 0.3571], ["H", 0.3333, 1.0, 0.3357], ["H", 0.1667, 0.1667, 0.3357], ["H", 0.3333, 0.5, 0.3357], ["H", 0.5, 0.8333, 0.3357], ["H", 0.6667, 0.6667, 0.3357], ["H", 0.6667, 0.1667, 0.3357], ["H", 0.8333, 0.5, 0.3357], ["H", 0.0, 0.8333, 0.3357], ["H", 1.0, 0.3333, 0.3357], ["Ga", 0.9927, 0.5001, 0.9997], ["Ga", 0.1675, 0.8359, 0.9999], ["Ga", 0.0038, 0.0065, 0.9978], ["Ga", 0.1661, 0.3395, 0.001], ["Ga", 0.327, 0.6662, 0.9985], ["Ga", 0.3333, 0.1678, 0.0011], ["Ga", 0.5003, 0.5019, 0.0007], ["Ga", 0.6743, 0.834, 0.0], ["Ga", 0.5035, 0.9996, 0.999], ["Ga", 0.6657, 0.3353, 0.0006], ["Ga", 0.8359, 0.6748, 0.9971], ["Ga", 0.8362, 0.1726, 0.0002], ["N", 0.1606, 0.666, 0.0136], ["N", 0.3387, 0.0044, 0.0132], ["N", 0.1691, 0.1715, 0.013], ["N", 0.3347, 0.5047, 0.0131], ["N", 0.5015, 0.8307, 0.0122], ["N", 0.4977, 0.3326, 0.014], ["N", 0.6679, 0.6643, 0.0137], ["N", 0.8392, 0.0088, 0.0133], ["N", 0.6683, 0.1691, 0.0129], ["N", 0.8287, 0.5028, 0.0133], ["N", 0.0027, 0.8416, 0.0123], ["N", 0.9986, 0.3366, 0.0148], ["Ga", 0.1656, 0.666, 0.0541], ["Ga", 0.3345, 0.0006, 0.0542], ["Ga", 0.1664, 0.1669, 0.0542], ["Ga", 0.3338, 0.5012, 0.0541], ["Ga", 0.5002, 0.8324, 0.0535], ["Ga", 0.4999, 0.3333, 0.0546], ["Ga", 0.6677, 0.6662, 0.0542], ["Ga", 0.8348, 0.0016, 0.054], ["Ga", 0.6672, 0.167, 0.0541], ["Ga", 0.8331, 0.5009, 0.0539], ["Ga", 0.9999, 0.8343, 0.0535], ["Ga", 0.9994, 0.3338, 0.0548], ["N", 0.0, 0.5, 0.0679], ["N", 0.1667, 0.8333, 0.0679], ["N", 0.0, 0.0, 0.0679], ["N", 0.1667, 0.3333, 0.0679], ["N", 0.3333, 0.6667, 0.0679], ["N", 0.3333, 0.1667, 0.0679], ["N", 0.5, 0.5, 0.0679], ["N", 0.6667, 0.8333, 0.0679], ["N", 0.5, 0.0, 0.0679], ["N", 0.6667, 0.3333, 0.0679], ["N", 0.8333, 0.6667, 0.0679], ["N", 0.8333, 0.1667, 0.0679], ["Ga", 0.0, 0.5, 0.1089], ["Ga", 0.1667, 0.8333, 0.1089], ["Ga", 0.0, 0.0, 0.1089], ["Ga", 0.1667, 0.3333, 0.1089], ["Ga", 0.3333, 0.6667, 0.1089], ["Ga", 0.3333, 0.1667, 0.1089], ["Ga", 0.5, 0.5, 0.1089], ["Ga", 0.6667, 0.8333, 0.1089], ["Ga", 0.5, 0.0, 0.1089], ["Ga", 0.6667, 0.3333, 0.1089], ["Ga", 0.8333, 0.6667, 0.1089], ["Ga", 0.8333, 0.1667, 0.1089], ["N", 0.1667, 0.6667, 0.1223], ["N", 0.3333, 1.0, 0.1223], ["N", 0.1667, 0.1667, 0.1223], ["N", 0.3333, 0.5, 0.1223], ["N", 0.5, 0.8333, 0.1223], ["N", 0.5, 0.3333, 0.1223], ["N", 0.6667, 0.6667, 0.1223], ["N", 0.8333, 1.0, 0.1223], ["N", 0.6667, 0.1667, 0.1223], ["N", 0.8333, 0.5, 0.1223], ["N", 0.0, 0.8333, 0.1223], ["N", 1.0, 0.3333, 0.1223], ["Ga", 0.1667, 0.6667, 0.1634], ["Ga", 0.3333, 1.0, 0.1634], ["Ga", 0.1667, 0.1667, 0.1634], ["Ga", 0.3333, 0.5, 0.1634], ["Ga", 0.5, 0.8333, 0.1634], ["Ga", 0.5, 0.3333, 0.1634], ["Ga", 0.6667, 0.6667, 0.1634], ["Ga", 0.8333, 1.0, 0.1634], ["Ga", 0.6667, 0.1667, 0.1634], ["Ga", 0.8333, 0.5, 0.1634], ["Ga", 0.0, 0.8333, 0.1634], ["Ga", 1.0, 0.3333, 0.1634], ["N", 0.0, 0.5, 0.1768], ["N", 0.1667, 0.8333, 0.1768], ["N", 0.0, 0.0, 0.1768], ["N", 0.1667, 0.3333, 0.1768], ["N", 0.3333, 0.6667, 0.1768], ["N", 0.3333, 0.1667, 0.1768], ["N", 0.5, 0.5, 0.1768], ["N", 0.6667, 0.8333, 0.1768], ["N", 0.5, 0.0, 0.1768], ["N", 0.6667, 0.3333, 0.1768], ["N", 0.8333, 0.6667, 0.1768], ["N", 0.8333, 0.1667, 0.1768], ["Ga", 0.0, 0.5, 0.2178], ["Ga", 0.1667, 0.8333, 0.2178], ["Ga", 0.0, 0.0, 0.2178], ["Ga", 0.1667, 0.3333, 0.2178], ["Ga", 0.3333, 0.6667, 0.2178], ["Ga", 0.3333, 0.1667, 0.2178], ["Ga", 0.5, 0.5, 0.2178], ["Ga", 0.6667, 0.8333, 0.2178], ["Ga", 0.5, 0.0, 0.2178], ["Ga", 0.6667, 0.3333, 0.2178], ["Ga", 0.8333, 0.6667, 0.2178], ["Ga", 0.8333, 0.1667, 0.2178], ["N", 0.1667, 0.6667, 0.2313], ["N", 0.3333, 1.0, 0.2313], ["N", 0.1667, 0.1667, 0.2313], ["N", 0.3333, 0.5, 0.2313], ["N", 0.5, 0.8333, 0.2313], ["N", 0.5, 0.3333, 0.2313], ["N", 0.6667, 0.6667, 0.2313], ["N", 0.8333, 1.0, 0.2313], ["N", 0.6667, 0.1667, 0.2313], ["N", 0.8333, 0.5, 0.2313], ["N", 0.0, 0.8333, 0.2313], ["N", 1.0, 0.3333, 0.2313], ["H", 0.3333, 1.0, 0.2526], ["H", 0.1667, 0.1667, 0.2526], ["H", 0.3333, 0.5, 0.2526], ["H", 0.5, 0.8333, 0.2526], ["H", 0.6667, 0.6667, 0.2526], ["H", 0.6667, 0.1667, 0.2526], ["H", 0.8333, 0.5, 0.2526], ["H", 0.0, 0.8333, 0.2526], ["H", 1.0, 0.3333, 0.2526], ["O", 0.0273, 0.9023, 0.8644], ["O", 0.3681, 0.7176, 0.8264], ["O", 0.4608, 0.4363, 0.8628], ["O", 0.6661, 0.6319, 0.6716], ["O", 0.2754, 0.0977, 0.7359], ["O", 0.6572, 0.611, 0.7253], ["In", 0.9331, 0.1178, 0.7574], ["O", 0.0539, 0.8141, 0.7383], ["O", 0.3677, 0.3072, 0.8139], ["O", 0.5506, 0.1075, 0.9128], ["In", 0.6339, 0.7611, 0.747], ["O", 0.1854, 0.2653, 0.8542], ["O", 0.1647, 0.0242, 0.9134], ["O", 0.6472, 0.2889, 0.6301], ["O", 0.3594, 0.1556, 0.8582], ["O", 0.2843, 0.6599, 0.9613], ["O", 0.6519, 0.7791, 0.6257], ["Si", 0.2383, 0.7565, 0.944], ["O", 0.5329, 0.3543, 0.916], ["In", 0.004, 0.5459, 0.7067], ["O", 0.935, 0.7779, 0.9134], ["O", 0.6422, 0.9263, 0.9191], ["O", 0.1461, 0.3162, 0.6267], ["O", 0.4148, 0.6192, 0.7285], ["Si", 0.4978, 0.345, 0.9487], ["O", 0.9519, 0.3697, 0.8503], ["O", 0.7752, 0.1588, 0.8809], ["In", 0.173, 0.3784, 0.8907], ["O", 0.2324, 0.2806, 0.9186], ["Si", 0.1675, 0.7763, 0.7538], ["O", 0.7264, 0.1127, 0.6894], ["In", 0.9989, 0.8671, 0.7787], ["O", 0.4633, 0.1369, 0.7709], ["O", 0.0085, 0.3508, 0.9157], ["Si", 0.7896, 0.2727, 0.8578], ["Si", 0.6548, 0.0665, 0.7198], ["O", 0.5853, 0.8986, 0.7258], ["O", 0.8283, 0.3629, 0.787], ["O", 0.701, 0.3354, 0.8754], ["O", 0.5525, 0.0015, 0.9624], ["In", 0.018, 0.1244, 0.828], ["O", 0.7527, 0.1364, 0.7474], ["O", 0.1255, 0.6202, 0.7429], ["O", 0.0068, 0.0342, 0.624], ["O", 0.3665, 0.8459, 0.9221], ["O", 0.666, 0.1845, 0.8344], ["Si", 0.7727, 0.6665, 0.699], ["O", 0.7654, 0.8313, 0.9682], ["In", 0.6463, 0.4912, 0.8835], ["In", 0.076, 0.9753, 0.7089], ["In", 0.4963, 0.3244, 0.6509], ["O", 0.218, 0.8651, 0.9634], ["O", 0.5522, 0.976, 0.6248], ["In", 0.1758, 0.5112, 0.6541], ["O", 0.9058, 0.6632, 0.9634], ["O", 0.8389, 0.9, 0.762], ["Si", 0.416, 0.7393, 0.8597], ["O", 0.7758, 0.6661, 0.8595], ["In", 0.5012, 0.1021, 0.8686], ["O", 0.5553, 0.9511, 0.798], ["In", 0.7199, 0.3066, 0.922], ["In", 0.2469, 0.5137, 0.7602], ["Si", 0.0081, 0.1669, 0.6369], ["In", 0.6568, 0.16, 0.7894], ["Si", 0.9404, 0.7505, 0.848], ["O", 0.5689, 0.7208, 0.793], ["O", 0.4582, 0.8961, 0.8685], ["In", 0.119, 0.5666, 0.839], ["O", 0.818, 0.5188, 0.9148], ["Si", 0.0045, 0.3396, 0.9496], ["O", 0.8225, 0.9671, 0.8403], ["In", 0.7209, 0.9545, 0.878], ["Si", 0.3991, 0.0608, 0.7405], ["Si", 0.673, 0.6551, 0.6382], ["Si", 0.0706, 0.2724, 0.6957], ["In", 0.4269, 0.4458, 0.7136], ["O", 0.2714, 0.5948, 0.8714], ["O", 0.3397, 0.1978, 0.9573], ["O", 0.502, 0.4779, 0.9626], ["O", 0.1423, 0.3537, 0.9637], ["Si", 0.1933, 0.1451, 0.9369], ["O", 0.5277, 0.1034, 0.7193], ["O", 0.4785, 0.3251, 0.6915], ["O", 0.0025, 0.161, 0.67], ["O", 0.3499, 0.7204, 0.7726], ["Si", 0.4602, 0.7874, 0.7972], ["O", 0.9131, 0.9947, 0.901], ["In", 0.8357, 0.9903, 0.9415], ["O", 0.3312, 0.3808, 0.7536], ["O", 0.2318, 0.3924, 0.6872], ["O", 0.8433, 0.5697, 0.6965], ["O", 0.9873, 0.3581, 0.6957], ["O", 0.356, 0.9378, 0.6563], ["O", 0.8715, 0.8327, 0.7005], ["O", 0.9488, 0.4383, 0.9627], ["O", 0.1134, 0.4815, 0.8008], ["O", 0.1945, 0.6534, 0.6848], ["O", 0.0549, 0.159, 0.7204], ["O", 0.1524, 0.8109, 0.7858], ["Si", 0.353, 0.2908, 0.8473], ["O", 0.0938, 0.6692, 0.926], ["In", 0.6991, 0.7582, 0.8273], ["O", 0.1457, 0.8743, 0.624], ["Si", 0.2457, 0.9879, 0.6464], ["O", 0.897, 0.7768, 0.8161], ["O", 0.8071, 0.6544, 0.6253], ["O", 0.0567, 0.0647, 0.9584], ["O", 0.3394, 0.1437, 0.6286], ["O", 0.0201, 0.4912, 0.6287], ["Si", 0.5237, 0.9656, 0.9298], ["In", 0.3806, 0.7644, 0.708], ["In", 0.7004, 0.154, 0.6504], ["O", 0.6189, 0.3119, 0.9619], ["O", 0.567, 0.7439, 0.8621], ["O", 0.5289, 0.5022, 0.627], ["O", 0.0363, 0.3447, 0.757], ["O", 0.0266, 0.6736, 0.8496], ["O", 0.8641, 0.1805, 0.9587], ["O", 0.093, 0.0841, 0.789], ["In", 0.309, 0.2131, 0.7762], ["O", 0.4933, 0.8137, 0.6715], ["O", 0.9203, 0.1956, 0.7999], ["Si", 0.0159, 0.9266, 0.8981], ["O", 0.1854, 0.0221, 0.6733], ["Si", 0.4304, 0.8502, 0.6453], ["Si", 0.9688, 0.355, 0.7874], ["Si", 0.9409, 0.6548, 0.9314], ["O", 0.3185, 0.886, 0.7375], ["O", 0.3332, 0.7051, 0.6269], ["O", 0.8641, 0.1684, 0.6256]]}, "structure_after_r2scan": {"lattice_angstrom": [[9.567, 5.524, 0.0], [-9.567, 5.524, 0.0], [0.0, 0.0, 47.691]], "sites_fractional": [["Ga", 0.0025, 0.4983, 0.5912], ["Ga", 0.1634, 0.8334, 0.5885], ["Ga", 0.9999, 0.9972, 0.5878], ["Ga", 0.1669, 0.3321, 0.5876], ["Ga", 0.3334, 0.6727, 0.5882], ["Ga", 0.3323, 0.1601, 0.5892], ["Ga", 0.5023, 0.5002, 0.5874], ["Ga", 0.6663, 0.8275, 0.5881], ["Ga", 0.5064, 0.9979, 0.587], ["Ga", 0.6678, 0.3313, 0.5908], ["Ga", 0.8332, 0.6648, 0.5884], ["Ga", 0.8376, 0.1656, 0.5859], ["N", 0.1648, 0.6673, 0.5753], ["N", 0.3379, 0.9979, 0.5754], ["N", 0.1709, 0.1663, 0.5748], ["N", 0.3339, 0.5025, 0.5765], ["N", 0.5019, 0.8309, 0.574], ["N", 0.4996, 0.3295, 0.5765], ["N", 0.6662, 0.6625, 0.5733], ["N", 0.831, 0.9956, 0.5743], ["N", 0.67, 0.168, 0.5754], ["N", 0.8338, 0.4959, 0.5766], ["N", 0.9972, 0.8315, 0.5742], ["N", 0.0025, 0.3338, 0.5741], ["Ga", 0.1656, 0.6665, 0.5344], ["Ga", 0.3336, 0.9996, 0.5341], ["Ga", 0.1674, 0.1666, 0.534], ["Ga", 0.3335, 0.5007, 0.5343], ["Ga", 0.5004, 0.8327, 0.5335], ["Ga", 0.5002, 0.3325, 0.5346], ["Ga", 0.6672, 0.6666, 0.5334], ["Ga", 0.8328, 0.9988, 0.5337], ["Ga", 0.6672, 0.1676, 0.5339], ["Ga", 0.8337, 0.4994, 0.535], ["Ga", 0.9991, 0.8328, 0.5338], ["Ga", 0.0006, 0.3345, 0.5337], ["N", 0.0, 0.5, 0.5204], ["N", 0.1667, 0.8333, 0.5204], ["N", 0.0, 0.0, 0.5204], ["N", 0.1667, 0.3333, 0.5204], ["N", 0.3333, 0.6667, 0.5204], ["N", 0.3333, 0.1667, 0.5204], ["N", 0.5, 0.5, 0.5204], ["N", 0.6667, 0.8333, 0.5204], ["N", 0.5, 0.0, 0.5204], ["N", 0.6667, 0.3333, 0.5204], ["N", 0.8333, 0.6667, 0.5204], ["N", 0.8333, 0.1667, 0.5204], ["Ga", 0.0, 0.5, 0.4794], ["Ga", 0.1667, 0.8333, 0.4794], ["Ga", 0.0, 0.0, 0.4794], ["Ga", 0.1667, 0.3333, 0.4794], ["Ga", 0.3333, 0.6667, 0.4794], ["Ga", 0.3333, 0.1667, 0.4794], ["Ga", 0.5, 0.5, 0.4794], ["Ga", 0.6667, 0.8333, 0.4794], ["Ga", 0.5, 0.0, 0.4794], ["Ga", 0.6667, 0.3333, 0.4794], ["Ga", 0.8333, 0.6667, 0.4794], ["Ga", 0.8333, 0.1667, 0.4794], ["N", 0.1667, 0.6667, 0.466], ["N", 0.3333, 1.0, 0.466], ["N", 0.1667, 0.1667, 0.466], ["N", 0.3333, 0.5, 0.466], ["N", 0.5, 0.8333, 0.466], ["N", 0.5, 0.3333, 0.466], ["N", 0.6667, 0.6667, 0.466], ["N", 0.8333, 1.0, 0.466], ["N", 0.6667, 0.1667, 0.466], ["N", 0.8333, 0.5, 0.466], ["N", 0.0, 0.8333, 0.466], ["N", 1.0, 0.3333, 0.466], ["Ga", 0.1667, 0.6667, 0.4249], ["Ga", 0.3333, 1.0, 0.4249], ["Ga", 0.1667, 0.1667, 0.4249], ["Ga", 0.3333, 0.5, 0.4249], ["Ga", 0.5, 0.8333, 0.4249], ["Ga", 0.5, 0.3333, 0.4249], ["Ga", 0.6667, 0.6667, 0.4249], ["Ga", 0.8333, 1.0, 0.4249], ["Ga", 0.6667, 0.1667, 0.4249], ["Ga", 0.8333, 0.5, 0.4249], ["Ga", 0.0, 0.8333, 0.4249], ["Ga", 1.0, 0.3333, 0.4249], ["N", 0.0, 0.5, 0.4115], ["N", 0.1667, 0.8333, 0.4115], ["N", 0.0, 0.0, 0.4115], ["N", 0.1667, 0.3333, 0.4115], ["N", 0.3333, 0.6667, 0.4115], ["N", 0.3333, 0.1667, 0.4115], ["N", 0.5, 0.5, 0.4115], ["N", 0.6667, 0.8333, 0.4115], ["N", 0.5, 0.0, 0.4115], ["N", 0.6667, 0.3333, 0.4115], ["N", 0.8333, 0.6667, 0.4115], ["N", 0.8333, 0.1667, 0.4115], ["Ga", 0.0, 0.5, 0.3705], ["Ga", 0.1667, 0.8333, 0.3705], ["Ga", 0.0, 0.0, 0.3705], ["Ga", 0.1667, 0.3333, 0.3705], ["Ga", 0.3333, 0.6667, 0.3705], ["Ga", 0.3333, 0.1667, 0.3705], ["Ga", 0.5, 0.5, 0.3705], ["Ga", 0.6667, 0.8333, 0.3705], ["Ga", 0.5, 0.0, 0.3705], ["Ga", 0.6667, 0.3333, 0.3705], ["Ga", 0.8333, 0.6667, 0.3705], ["Ga", 0.8333, 0.1667, 0.3705], ["N", 0.1667, 0.6667, 0.3571], ["N", 0.3333, 1.0, 0.3571], ["N", 0.1667, 0.1667, 0.3571], ["N", 0.3333, 0.5, 0.3571], ["N", 0.5, 0.8333, 0.3571], ["N", 0.5, 0.3333, 0.3571], ["N", 0.6667, 0.6667, 0.3571], ["N", 0.8333, 1.0, 0.3571], ["N", 0.6667, 0.1667, 0.3571], ["N", 0.8333, 0.5, 0.3571], ["N", 0.0, 0.8333, 0.3571], ["N", 1.0, 0.3333, 0.3571], ["H", 0.3333, 1.0, 0.3357], ["H", 0.1667, 0.1667, 0.3357], ["H", 0.3333, 0.5, 0.3357], ["H", 0.5, 0.8333, 0.3357], ["H", 0.6667, 0.6667, 0.3357], ["H", 0.6667, 0.1667, 0.3357], ["H", 0.8333, 0.5, 0.3357], ["H", 0.0, 0.8333, 0.3357], ["H", 1.0, 0.3333, 0.3357], ["Ga", 0.9935, 0.4985, 0.9999], ["Ga", 0.166, 0.835, 0.0007], ["Ga", 0.0047, 0.007, 0.9987], ["Ga", 0.1661, 0.339, 0.0014], ["Ga", 0.3241, 0.6661, 0.9983], ["Ga", 0.332, 0.1661, 0.0014], ["Ga", 0.4982, 0.5011, 0.0008], ["Ga", 0.6692, 0.8312, 0.9999], ["Ga", 0.5014, 0.9993, 0.9993], ["Ga", 0.6635, 0.3336, 0.0002], ["Ga", 0.8342, 0.6696, 0.9981], ["Ga", 0.8368, 0.1733, 0.9998], ["N", 0.1593, 0.6655, 0.014], ["N", 0.3369, 0.0031, 0.0135], ["N", 0.1691, 0.1711, 0.0134], ["N", 0.3337, 0.5057, 0.0132], ["N", 0.4985, 0.8304, 0.0122], ["N", 0.4969, 0.3317, 0.014], ["N", 0.6672, 0.6635, 0.0136], ["N", 0.8375, 0.0066, 0.0125], ["N", 0.668, 0.1683, 0.0125], ["N", 0.8282, 0.4995, 0.0133], ["N", 0.9998, 0.8392, 0.0125], ["N", 0.998, 0.3352, 0.0149], ["Ga", 0.1655, 0.6659, 0.0544], ["Ga", 0.3343, 0.0005, 0.0545], ["Ga", 0.1667, 0.167, 0.0545], ["Ga", 0.3337, 0.5016, 0.0542], ["Ga", 0.4995, 0.8322, 0.0536], ["Ga", 0.4999, 0.3332, 0.0547], ["Ga", 0.6674, 0.6661, 0.0542], ["Ga", 0.8344, 0.0014, 0.0539], ["Ga", 0.6673, 0.1671, 0.054], ["Ga", 0.8329, 0.5002, 0.054], ["Ga", 0.9994, 0.8339, 0.0538], ["Ga", 0.9993, 0.3336, 0.0549], ["N", 0.0, 0.5, 0.0679], ["N", 0.1667, 0.8333, 0.0679], ["N", 0.0, 0.0, 0.0679], ["N", 0.1667, 0.3333, 0.0679], ["N", 0.3333, 0.6667, 0.0679], ["N", 0.3333, 0.1667, 0.0679], ["N", 0.5, 0.5, 0.0679], ["N", 0.6667, 0.8333, 0.0679], ["N", 0.5, 0.0, 0.0679], ["N", 0.6667, 0.3333, 0.0679], ["N", 0.8333, 0.6667, 0.0679], ["N", 0.8333, 0.1667, 0.0679], ["Ga", 0.0, 0.5, 0.1089], ["Ga", 0.1667, 0.8333, 0.1089], ["Ga", 0.0, 0.0, 0.1089], ["Ga", 0.1667, 0.3333, 0.1089], ["Ga", 0.3333, 0.6667, 0.1089], ["Ga", 0.3333, 0.1667, 0.1089], ["Ga", 0.5, 0.5, 0.1089], ["Ga", 0.6667, 0.8333, 0.1089], ["Ga", 0.5, 0.0, 0.1089], ["Ga", 0.6667, 0.3333, 0.1089], ["Ga", 0.8333, 0.6667, 0.1089], ["Ga", 0.8333, 0.1667, 0.1089], ["N", 0.1667, 0.6667, 0.1223], ["N", 0.3333, 1.0, 0.1223], ["N", 0.1667, 0.1667, 0.1223], ["N", 0.3333, 0.5, 0.1223], ["N", 0.5, 0.8333, 0.1223], ["N", 0.5, 0.3333, 0.1223], ["N", 0.6667, 0.6667, 0.1223], ["N", 0.8333, 1.0, 0.1223], ["N", 0.6667, 0.1667, 0.1223], ["N", 0.8333, 0.5, 0.1223], ["N", 0.0, 0.8333, 0.1223], ["N", 1.0, 0.3333, 0.1223], ["Ga", 0.1667, 0.6667, 0.1634], ["Ga", 0.3333, 1.0, 0.1634], ["Ga", 0.1667, 0.1667, 0.1634], ["Ga", 0.3333, 0.5, 0.1634], ["Ga", 0.5, 0.8333, 0.1634], ["Ga", 0.5, 0.3333, 0.1634], ["Ga", 0.6667, 0.6667, 0.1634], ["Ga", 0.8333, 1.0, 0.1634], ["Ga", 0.6667, 0.1667, 0.1634], ["Ga", 0.8333, 0.5, 0.1634], ["Ga", 0.0, 0.8333, 0.1634], ["Ga", 1.0, 0.3333, 0.1634], ["N", 0.0, 0.5, 0.1768], ["N", 0.1667, 0.8333, 0.1768], ["N", 0.0, 0.0, 0.1768], ["N", 0.1667, 0.3333, 0.1768], ["N", 0.3333, 0.6667, 0.1768], ["N", 0.3333, 0.1667, 0.1768], ["N", 0.5, 0.5, 0.1768], ["N", 0.6667, 0.8333, 0.1768], ["N", 0.5, 0.0, 0.1768], ["N", 0.6667, 0.3333, 0.1768], ["N", 0.8333, 0.6667, 0.1768], ["N", 0.8333, 0.1667, 0.1768], ["Ga", 0.0, 0.5, 0.2178], ["Ga", 0.1667, 0.8333, 0.2178], ["Ga", 0.0, 0.0, 0.2178], ["Ga", 0.1667, 0.3333, 0.2178], ["Ga", 0.3333, 0.6667, 0.2178], ["Ga", 0.3333, 0.1667, 0.2178], ["Ga", 0.5, 0.5, 0.2178], ["Ga", 0.6667, 0.8333, 0.2178], ["Ga", 0.5, 0.0, 0.2178], ["Ga", 0.6667, 0.3333, 0.2178], ["Ga", 0.8333, 0.6667, 0.2178], ["Ga", 0.8333, 0.1667, 0.2178], ["N", 0.1667, 0.6667, 0.2313], ["N", 0.3333, 1.0, 0.2313], ["N", 0.1667, 0.1667, 0.2313], ["N", 0.3333, 0.5, 0.2313], ["N", 0.5, 0.8333, 0.2313], ["N", 0.5, 0.3333, 0.2313], ["N", 0.6667, 0.6667, 0.2313], ["N", 0.8333, 1.0, 0.2313], ["N", 0.6667, 0.1667, 0.2313], ["N", 0.8333, 0.5, 0.2313], ["N", 0.0, 0.8333, 0.2313], ["N", 1.0, 0.3333, 0.2313], ["H", 0.3333, 1.0, 0.2526], ["H", 0.1667, 0.1667, 0.2526], ["H", 0.3333, 0.5, 0.2526], ["H", 0.5, 0.8333, 0.2526], ["H", 0.6667, 0.6667, 0.2526], ["H", 0.6667, 0.1667, 0.2526], ["H", 0.8333, 0.5, 0.2526], ["H", 0.0, 0.8333, 0.2526], ["H", 1.0, 0.3333, 0.2526], ["O", 0.0025, 0.8976, 0.8648], ["O", 0.3607, 0.7305, 0.8267], ["O", 0.4151, 0.4275, 0.869], ["O", 0.6583, 0.6407, 0.6715], ["O", 0.2614, 0.112, 0.737], ["O", 0.6433, 0.6261, 0.7252], ["In", 0.9198, 0.1326, 0.7571], ["O", 0.0398, 0.8292, 0.7385], ["O", 0.3627, 0.3314, 0.8152], ["O", 0.5215, 0.104, 0.912], ["In", 0.6205, 0.7764, 0.747], ["O", 0.1627, 0.2632, 0.8542], ["O", 0.1432, 0.0095, 0.9137], ["O", 0.6427, 0.2948, 0.6304], ["O", 0.3371, 0.1557, 0.8559], ["O", 0.2725, 0.6599, 0.9615], ["O", 0.6469, 0.7841, 0.6255], ["Si", 0.2227, 0.7534, 0.944], ["O", 0.5218, 0.3525, 0.9162], ["In", 0.9913, 0.5547, 0.7067], ["O", 0.9083, 0.7681, 0.9129], ["O", 0.6288, 0.9364, 0.9189], ["O", 0.143, 0.3203, 0.6269], ["O", 0.399, 0.6316, 0.7286], ["Si", 0.4859, 0.3375, 0.949], ["O", 0.9258, 0.3729, 0.8482], ["O", 0.7653, 0.1847, 0.8851], ["In", 0.2079, 0.3944, 0.8926], ["O", 0.2325, 0.2691, 0.9198], ["Si", 0.1526, 0.7904, 0.7538], ["O", 0.7109, 0.1232, 0.69], ["In", 0.9862, 0.8831, 0.779], ["O", 0.449, 0.1494, 0.772], ["O", 0.035, 0.3654, 0.9153], ["Si", 0.7682, 0.2799, 0.8581], ["Si", 0.6393, 0.0803, 0.7203], ["O", 0.5677, 0.9123, 0.7264], ["O", 0.8124, 0.3752, 0.7882], ["O", 0.6691, 0.3383, 0.8721], ["O", 0.5342, 0.0049, 0.9618], ["In", 0.9964, 0.1343, 0.828], ["O", 0.7384, 0.1494, 0.7477], ["O", 0.1112, 0.6343, 0.743], ["O", 0.0034, 0.0383, 0.6247], ["O", 0.3494, 0.8409, 0.9217], ["O", 0.6498, 0.1719, 0.8357], ["Si", 0.7614, 0.6802, 0.6995], ["O", 0.7282, 0.822, 0.9652], ["In", 0.626, 0.4949, 0.8844], ["In", 0.0651, 0.9889, 0.7088], ["In", 0.4914, 0.3298, 0.6514], ["O", 0.2025, 0.8611, 0.9636], ["O", 0.5468, 0.9798, 0.6253], ["In", 0.1711, 0.5226, 0.654], ["O", 0.8813, 0.6539, 0.9624], ["O", 0.8255, 0.9154, 0.7624], ["Si", 0.4096, 0.7469, 0.8596], ["O", 0.7537, 0.6582, 0.8577], ["In", 0.4779, 0.104, 0.8678], ["O", 0.5422, 0.9611, 0.7966], ["In", 0.702, 0.2975, 0.9202], ["In", 0.2316, 0.5257, 0.7606], ["Si", 0.0044, 0.1722, 0.6369], ["In", 0.6443, 0.1706, 0.79], ["Si", 0.9204, 0.7493, 0.8473], ["O", 0.5563, 0.7324, 0.7926], ["O", 0.4604, 0.9068, 0.8688], ["In", 0.1038, 0.5656, 0.8417], ["O", 0.8065, 0.5099, 0.9135], ["Si", 0.0137, 0.3467, 0.9489], ["O", 0.8034, 0.979, 0.8411], ["In", 0.7054, 0.9724, 0.8785], ["Si", 0.3849, 0.0749, 0.7414], ["Si", 0.6683, 0.6605, 0.6381], ["Si", 0.0581, 0.283, 0.6956], ["In", 0.4147, 0.4609, 0.7138], ["O", 0.267, 0.6046, 0.8718], ["O", 0.3319, 0.1857, 0.958], ["O", 0.4861, 0.4679, 0.963], ["O", 0.1442, 0.3501, 0.9642], ["Si", 0.1832, 0.1316, 0.9377], ["O", 0.514, 0.1194, 0.7201], ["O", 0.4615, 0.3363, 0.6916], ["O", 0.9942, 0.1692, 0.6701], ["O", 0.3329, 0.73, 0.7732], ["Si", 0.4469, 0.7976, 0.797], ["O", 0.8949, 0.9927, 0.9015], ["In", 0.8218, 0.9918, 0.942], ["O", 0.3191, 0.3952, 0.7541], ["O", 0.2188, 0.4045, 0.6872], ["O", 0.8318, 0.5831, 0.6984], ["O", 0.9714, 0.3648, 0.6965], ["O", 0.3526, 0.9409, 0.6578], ["O", 0.8589, 0.8471, 0.7007], ["O", 0.9602, 0.4465, 0.9625], ["O", 0.0996, 0.4889, 0.8024], ["O", 0.1807, 0.6613, 0.6849], ["O", 0.0438, 0.1722, 0.7206], ["O", 0.139, 0.8264, 0.7858], ["Si", 0.3278, 0.2926, 0.8477], ["O", 0.0787, 0.6707, 0.9257], ["In", 0.686, 0.77, 0.8273], ["O", 0.146, 0.8763, 0.6243], ["Si", 0.2422, 0.9905, 0.647], ["O", 0.8811, 0.7875, 0.816], ["O", 0.8042, 0.661, 0.6258], ["O", 0.0466, 0.0565, 0.9591], ["O", 0.3361, 0.146, 0.6293], ["O", 0.0123, 0.4923, 0.6288], ["Si", 0.5039, 0.9662, 0.9294], ["In", 0.3662, 0.7778, 0.7079], ["In", 0.6968, 0.1591, 0.6499], ["O", 0.6126, 0.3104, 0.9615], ["O", 0.5573, 0.7464, 0.8625], ["O", 0.5261, 0.5067, 0.627], ["O", 0.0211, 0.3592, 0.7579], ["O", 0.0117, 0.6777, 0.8481], ["O", 0.8664, 0.1886, 0.9579], ["O", 0.0812, 0.0997, 0.7899], ["In", 0.2987, 0.2306, 0.7776], ["O", 0.4829, 0.8104, 0.672], ["O", 0.9008, 0.2043, 0.7995], ["Si", 0.9925, 0.9194, 0.8984], ["O", 0.1783, 0.0213, 0.6738], ["Si", 0.4266, 0.8537, 0.6457], ["Si", 0.9534, 0.3675, 0.7885], ["Si", 0.9226, 0.6484, 0.9308], ["O", 0.3045, 0.9002, 0.7379], ["O", 0.3285, 0.7098, 0.627], ["O", 0.8594, 0.1711, 0.6255]]}, "definitions": "The barrier for holes is the channel's valence edge less the insulator's, and that for electrons is the insulator's conduction edge less the channel's. By our own rule, the glass's valence edge passes over one filled level for every 20 anions, which in oxides usually puts it 0.2 to 0.7 eV under the highest, and with nitrogen can put it further. Its conduction edge passes over up to as many empty levels that are spread over fewer than ten atoms.", "run_times": ["r²SCAN and HSE06 on the channel's crystal (4 atoms): 11 s on 16 vCPUs (Intel Xeon).", "melt, quench and vibrations of the glass with PET-MAD, 6 runs (121 atoms): 1,505 to 3,036 s each on 4 vCPUs (AMD EPYC, Intel Xeon).", "r²SCAN relaxation of the glass in the DFT code, 6 runs (121 atoms): 483 to 802 s each on 16 vCPUs (AMD EPYC, Intel Xeon).", "levels of the glass in the DFT code, once with HSE06 and twice with dielectric-dependent PBE0, 6 runs (121 atoms): 249 to 633 s each on 16 vCPUs (AMD EPYC, Intel Xeon).", "melt and quench of the insulator on the channel with PET-MAD, 10 runs (298 atoms): 911 to 1,715 s each on 16 vCPUs (AMD EPYC, Intel Xeon).", "r²SCAN relaxation of the stack in the DFT code, 10 runs (388 atoms): 369 to 1,154 s each on 16 vCPUs (AMD EPYC, Intel Xeon)."]}